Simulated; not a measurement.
{"formula": "Ba3SrMg2Si4O14", "space_group": "Cm", "property": "Seebeck coefficient against doping and temperature", "of": {"carriers": "holes"}, "method": {"name": "Boltzmann equation at a constant relaxation time, on r²SCAN's bands with spin–orbit coupling", "program": "The DFT code and BoltzTraP2 26.3.1", "known_error": "In our only tests with gaps over 1 eV in r²SCAN, on three oxides and TiCoSb, whose gaps reach 2.2 eV, it fell short of all 14 measured coefficients, typically by a third. Our checks add no k-points between the lines that a note describes, so a value can occasionally be off by several times what they show, above all where many bands cross near an edge, as in a supercell."}, "notes": ["Each mass is that of one parabolic band with as many holes and the same conductivity or Seebeck coefficient.", "The values without an axis are for grains of all orientations side by side. In so low a symmetry the axes are the conductivity's principal ones, which are found anew at each doping and temperature.", "While one sign of carrier conducts, the coefficient depends on how the relaxation time changes with energy, and not on its length. The second set of values has scattering in proportion to the density of states, which in doped crystals missed measurements by more, nearly always falling short, and sometimes had the wrong sign.", "Doping only moves the Fermi level in the static crystal's bands, which is crude at 10²¹ per cm³. Phonon drag and polarons are left out, and whether the crystal can be so doped or so heated isn't calculated.", "The remaining notes are on the crystal's structure and ground state.", "The gap in r²SCAN is typically 20 to 30% too narrow, by our tests."], "caution": "Some of these results are doubtful; see the notes after them.", "values": {"net_doping_per_cm3": [1e+18, 1e+19, 1e+20, 1e+21], "seebeck_coefficient_microvolt_per_K": {"300 K": [759, 561, 363, 174], "600 K": [828, 630, 432, 235], "900 K": [865, 666, 468, 270]}, "seebeck_coefficient_with_scattering_by_density_of_states_microvolt_per_K": {"300 K": [701, 502, 307, 129], "600 K": [790, 592, 394, 200], "900 K": [837, 638, 440, 244]}, "seebeck_coefficient_by_axis_microvolt_per_K": {"best conducting": {"300 K": [758, 560, 362, 168], "600 K": [821, 622, 424, 226], "900 K": [856, 658, 459, 261]}, "second": {"300 K": [736, 538, 342, null], "600 K": [null, null, null, null], "900 K": [null, null, null, null]}, "third": {"300 K": [798, 600, 404, 215], "600 K": [null, null, null, null], "900 K": [null, null, null, null]}}, "conductivity_over_relaxation_time_1e18_per_ohm_m_s": {"300 K": [0.0037, 0.037, 0.36, 3.2], "600 K": [0.0024, 0.024, 0.24, 2.2], "900 K": [0.0017, 0.017, 0.17, 1.7]}, "conductivity_over_relaxation_time_by_axis_1e18_per_ohm_m_s": {"best conducting": {"300 K": [0.0086, 0.086, 0.85, 7.6], "600 K": [0.0054, 0.054, 0.53, 4.9], "900 K": [0.0038, 0.038, 0.37, 3.5]}, "second": {"300 K": [0.0014, 0.014, 0.14, null], "600 K": [null, null, null, null], "900 K": [null, null, null, null]}, "third": {"300 K": [0.001, 0.01, 0.1, 1.0], "600 K": [null, null, null, null], "900 K": [null, null, null, null]}}, "fermi_level_below_the_valence_band_top_eV": {"300 K": [-0.17, -0.11, -0.05, 0.02], "600 K": [-0.4, -0.28, -0.16, -0.03], "900 K": [-0.65, -0.47, -0.29, -0.11]}, "conductivity_mass_in_electron_masses": {"300 K": [7.7, 7.7, 7.8, 8.7], "600 K": [12, 12, 12, 13], "900 K": [16, 16, 16, 17]}, "seebeck_mass_in_electron_masses": {"300 K": [7.8, 7.8, 7.8, 7.6], "600 K": [6.7, 6.7, 6.7, 6.5], "900 K": [5.9, 5.9, 5.9, 5.8]}, "highest_power_factor_over_relaxation_time_1e10_W_per_m_K2_s": {"300 K": 9.7, "600 K": 12, "900 K": 12}, "doping_at_that_power_factor_per_cm3": {"300 K": 1e+21, "600 K": 1e+21, "900 K": 1e+21}, "seebeck_coefficient_at_that_power_factor_microvolt_per_K": {"300 K": 176, "600 K": 235, "900 K": 270}, "gap_of_these_bands_eV": 5.21}, "structure": {"cell": {"a": 11.496, "b": 11.617, "c": 5.345, "beta": 90.53}, "sites": [["Ba", "2a", 0, 0, 0], ["Ba", "4b", 0.1613, 0.3345, 0.9776], ["Sr", "2a", 0.3289, 0, 0.9949], ["Mg", "4b", 0.413, 0.2492, 0.4835], ["Si", "2a", 0.5185, 0, 0.4359], ["Si", "2a", 0.7974, 0, 0.4444], ["Si", "4b", 0.1694, 0.1354, 0.5338], ["O", "2a", 0.1695, 0, 0.6394], ["O", "2a", 0.5114, 0, 0.7358], ["O", "2a", 0.6583, 0, 0.3515], ["O", "2a", 0.8015, 0, 0.7447], ["O", "4b", 0.0522, 0.191, 0.6547], ["O", "4b", 0.173, 0.1354, 0.2332], ["O", "4b", 0.2819, 0.191, 0.6767], ["O", "4b", 0.3521, 0.3863, 0.3103], ["O", "4b", 0.4649, 0.1132, 0.2949]], "relaxed_in": "r²SCAN", "starting_structure": "a calculated one from the Materials Project"}, "ground_state": {"method": "r²SCAN", "program": "dft", "energy_above_hull_meV_per_atom": 1, "magnetic_order": "none"}, "notes_on_the_results": {"notes": ["The holes are so heavy that they may hop rather than move in bands, which the calculation assumes.", "The bands have a gap of 5.21 eV, against a gap of 5.22 eV without spin–orbit coupling.", "Within 0.3 eV of their top, the valence bands have maxima at a point near k = (0.35, 0.02, −0.5) (2 valleys, in one spin–orbit branch), at the zone-boundary point k = (0.5, 0.5, −0.5) (one valley, in one spin–orbit branch, 0.01 eV lower), at the zone-boundary point k = (0.5, 0.5, −0.5) (one valley, 0.04 eV lower), at the zone-boundary point k = (0, 0, 0.5) (one valley, 0.08 eV lower) and further off at other points. Here k is in the reciprocal axes of the conventional cell. Valleys with a barrier of under 15 meV between them count as one. Where the coupling parts the spins, a valley that is named for a point may lie beside it. Where two bands cross, the interpolation can make the crossing look like a valley.", "The sums count the calculated bands' states within 1.2 eV of the band edges, with BoltzTraP2's limit on the Fermi function's argument (fd._FD_XMAX) set to 60. For the second set, our script finds the mean squared velocity at each energy in bins of 0.005 meV, on up to eight randomly shifted k-meshes.", "BoltzTraP2 interpolated the bands from 1,478 k-points that symmetry leaves distinct, and misses further points near the edges by about 1 meV. The crystal's lattice planes lie up to 8.2 Å apart, so each k-point near a band edge was put on a line of 16 across the zone, at right angles to those planes. As a check, the sums were repeated with lines of half as many, with other random shifts. That changes the given tables of Seebeck coefficients and conductivities by 5% or less, with a coefficient's size taken as at least 86 μV/K and at most 500. Any that it changes by over 5%, or doesn't give, is null, as is an axis's coefficient wherever its conductivity is. So is any mass or power factor that rests on one, or itself changes by over 10%, or whose best doping isn't settled.", "The highest power factor is sought among the dopings of 10¹⁷ to 10²¹ per cm³ that give the coefficient the carriers' own sign, and leave the Fermi level within 0.5 eV of the gap. At 600 and 900 K it is still rising at one of those limits."]}, "run_times": {"this_property": ["r²SCAN+SOC single point with band energies, 3 runs (24 atoms, 24 k-points): from 28 s (bands at 25 k-points) to 91 s (bands at 80 k-points) on 16 vCPUs (AMD EPYC), summing to 2.9 min.", "r²SCAN+SOC single point with band energies, 6 runs (24 atoms, 24 k-points): from 3.7 min to 7.8 min (both of those: bands at 230 k-points) on 16 vCPUs (Intel Xeon), summing to 39 min.", "BoltzTraP2, band interpolation and Boltzmann transport, 2 runs (24 atoms, 38 bands): 34 s (730 irreducible k-points) and 37 s (1,478 irreducible k-points) on 4 vCPUs (AMD EPYC).", "BoltzTraP2, band interpolation and search for valleys (24 atoms, 38 bands, 107 irreducible k-points): 3 s on 4 vCPUs (Intel Xeon).", "Together these used 11 vCPU-hours."]}}